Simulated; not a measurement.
{"title": "Selective deposition: a molecule's loss from a full layer of SiMe₃(NEt₂) [(diethylamino)trimethylsilane] on methylated amorphous SiO₂ (a model of SiOCH), with 2.8 Si–CH₃ and 1.4 OH per nm², by H₂ [hydrogen]", "notation": "A star marks what is bound to the surface. Where an atom or a bond is called the face's, it may be the layer's.", "scope": "Only a few sorts of loss were searched, and “the by-product” is whatever leaves the layer. No other isomer of what leaves was searched.", "series": [{"series": "Selective deposition: a molecule's loss from a layer of SiMe₃(NEt₂) [(diethylamino)trimethylsilane] on each surface, by H₂ [hydrogen]", "what_changes": "the surface"}, {"series": "Selective deposition: a molecule's loss from a layer of each inhibitor on methylated amorphous SiO₂ (a model of SiOCH), with 2.8 Si–CH₃ and 1.4 OH per nm², by H₂ [hydrogen]", "what_changes": "the inhibitor"}, {"series": "Selective deposition: a molecule's loss from a layer of SiMe₃(NEt₂) [(diethylamino)trimethylsilane] on methylated amorphous SiO₂ (a model of SiOCH), with 2.8 Si–CH₃ and 1.4 OH per nm², by each co-reactant", "what_changes": "the co-reactant"}], "method": {"slab": "The slab was cut from a glass that the learned potential PET-MAD-S 1.6 quenched from the melt, and that r²SCAN+rVV10 relaxed to zero stress. Its lower part is held, and the cut bonds there are capped with H or OH. That potential chose which silanols to condense, and CH₃ then took the place of four of the six OH that were left. One OH lies in the open, and the other is sheltered, on a Si that also bears a CH₃. r²SCAN+rVV10 relaxed that, and found none of a learned potential's annealed forms lower. It carries a layer of SiC₃H₉ from SiMe₃(NEt₂), held by Si–O bonds, in place of some of the face's H (SiMe₃(NEt₂) + H* → SiC₃H₉* + C₄H₁₁N), with 1 in the cell, or 0.7 per nm². Learned potentials proposed that packing, and it's full by our own criterion. For each sort of loss up to three molecules were tried, from the half that the potential finds better held (or the nearest pairs, for a disulfide), and the easiest is given. A weaker one may go sooner, and the last ones later. For this record DFT relaxed all but the 34 held atoms of the slab's 121 (Si₃₀C₇H₂₈O₅₆), in a periodic cell of 12.05 by 12.04 Å at 91° (1.45 nm²) that is 30 Å high.", "dft": "Plane-wave PAW DFT in our DFT code, with a cutoff of 540 eV (around which the plane waves fade out), the Γ point alone, Gaussian smearing of 0.01 eV and a dipole correction. Each gas is one molecule in a box, at the same cutoff. Structures were converged on r²SCAN+rVV10's own forces, to 0.03 eV/Å unless a doubt says otherwise, by our optimiser, in which a learned potential only chooses the next point. Each energy is then a single point with a search for lower electronic states, magnetic ones included. The values in HSE06-D3(BJ), optB88-vdW, rev-vdW-DF2 and ωB97M-V are such single points on r²SCAN+rVV10's structures, and not those methods' own minima or saddles. VASP 6.6.1 repeated r²SCAN+rVV10's single points, with its own PAW datasets and a cutoff of 600 eV.", "search_for_poses": "The bound state is the lowest unreacted one that the searches for reactions met, so only places near the reacting sites were tried.", "search_for_reactions": "The sorts of reaction were chosen by rule, from the molecule's groups and the face's sites. Each was searched with the potential PET-MAD (PET-MAD-S 1.6, learned from r²SCAN without spin), with D3(BJ) added, from many docked starts at a few sites of each kind, by climbing from half-made bonds and by driving them. DFT followed the likeliest paths of the likeliest sorts, going by their tops and by how firmly their products are held. A product is its own path's, and a lower one may lie at another site. A saddle has a negative curvature in DFT, and was followed down on both sides. No barrier was searched for between the gas, the bound state and a path's own start. A lower path, or another reaction altogether, may exist.", "warnings": "The optimiser's points go through the program's interface for dynamics, which can warn of a trajectory's energy whenever the search jumps to an unrelated structure. A real change of electronic state at a given structure shows against its single point, and is then listed as a doubt.", "states": "All of these are r²SCAN+rVV10's, unless a key names another method. An atom's number is its place in the cell, and a bonded neighbour is any atom within about 1.3 times the sum of the covalent radii, which at a saddle can be a mere contact. Energies count from the surface before the step, with any arriving gas far away. An imaginary wavenumber is from DFT's curvature along a direction that the optimiser's model gave, so its size is a lower limit. A slab's gap and edges are those of the whole thin slab at its k-points, surface states and underside included, so they aren't the material's own. Where a molecule has no bound empty level, its LUMO is a state of its box. The dipole is the whole cell's, and is positive where its positive end is on top. Lists of vibrations hold the other atoms still, and so can give a smaller imaginary one. Positions are those of the molecule and the atoms that hold it, with the vacuum along +z."}, "known_errors": ["This method's transition states missed our check against measurements: r²SCAN+rVV10 put 18 of 19, mostly of small molecules on silicon and metals, lower against the gas than experiments do, and was off by 0.38 eV on average (76% of their mean size, or 3.7 decades in a rate at 250 °C), and rev-vdW-DF2 by 0.30 eV (59%). A second check judged r²SCAN+rVV10's mean errors by pass marks that we fixed beforehand. Its measurements are mostly of small molecules, and its desorptions mostly of weakly bound ones, near 200 K. The 55 free-energy barriers to desorption from metals were 22% off, mostly too high, which passes, but is no better than guessing one value for all (rev-vdW-DF2 was 30% off, mostly too low, and misses). Without Au and Ag r²SCAN+rVV10's error is 32%, which would miss. The 31 on bare oxides and graphite were 18% off, which passes (rev-vdW-DF2 was 29% off, and misses). The 20 prefactors of desorption were 1.5 decades off, mostly too high, which only just passes, but is no better than guessing one value for all. The 16 free-energy barriers to a first reaction on metals were 26% off, mostly too low, which misses (rev-vdW-DF2 was 26% off, mostly too low, and misses). The 14 free-energy barriers to a layer's decomposition on metals were 51% off, mostly too high, which misses, and is no better than guessing one value for all (rev-vdW-DF2 was 50% off, and misses). The worst was four times too high, in a perfect layer that left its fragments no free site, and 3 more layers gave no value. The 10 chances that a precursor reacts at a collision were 4.2 decades off, too high in 8, which misses, and is no better than guessing one value for all (rev-vdW-DF2 was 4.0 decades off, too high in 8, and misses). About half of those references are our estimates from the dose that saturates a face, whereas the calculation is for its best site. The 12 chances that H₂ or CH₄ reacts at a collision with a metal were 1.6 decades off, too high in 12, which passes (rev-vdW-DF2 was 1.0 decades off, too high in 10, and passes). The 43 full layers' densities were 27% off, which misses. On metals the outcome was right for 42 of 43 molecules that react on heating, and 18 of 27 that leave whole, which misses. Another 5 of its slowest cases hadn't ended. No rate was checked for a precursor of Mo, Ru or Hf, on a native oxide, or for any precursor on a layer.", "Outside the rates, energies are electronic ones, extrapolated to no smearing, with no zero-point, thermal or entropy terms and no spin–orbit coupling. They hold for this slab and coverage, and the slab's size wasn't varied for this case.", "The layer is one small, perfect patch, and its neighbours' rearranging adds noise to every energy. A molecule beside a gap, a step or an earlier loss may go much sooner. One that has made further bonds to the face or to its neighbours, which this layer leaves out, may go much later.", "These are calculated steps on ideal slabs, and no forecast of whether or where a film grows, even where the methods agree. A rule that we built on such steps called 22 of 50 published cases of selective deposition rightly (44%), where always saying “no selectivity” gets 25.", "The SiOCH slab may not be in its lowest form. "], "doubts": ["This is one patch of 1.5 nm² of one glass, whose sites differ from each other and from other patches'. It has strained small rings, and hollows about 5 Å deep. Its methyls are all on top, where a real low-k film also has them inside, and often pores."], "binding": {"value": {"quantity": "adsorption energy, which is negative where it binds. With its sign turned it's the barrier to desorption, if none lies in the way of adsorption", "eV": {"r²SCAN+rVV10": -0.07, "HSE06-D3(BJ)": -0.09, "optB88-vdW": -0.11, "rev-vdW-DF2": -0.08, "ωB97M-V": -0.09, "r²SCAN+rVV10 in VASP": -0.07}, "agreement": "The slab's 5 methods with dispersion agree on the sign, and span 0.04 eV, about a value near zero."}, "held_by": "no bond or hydrogen bond, going by distances", "shortest_distances_Å": {"its H to the face's O": 2.69}, "states": {"the surface alone": {"bonded_neighbours_Å": {"O106": "Si71 1.60, Si109 1.66", "Si109": "O106 1.66, C118 1.86, C110 1.86, C114 1.86"}, "bader_charges_e": {"O106": -1.69, "Si109": 3.06}, "gap_eV": {"r²SCAN+rVV10": 5.85, "HSE06-D3(BJ)": 6.72}, "band_edges_from_the_vacuum_eV": {"r²SCAN+rVV10": {"highest_filled": -7.04, "lowest_empty": -1.19}, "HSE06-D3(BJ)": {"highest_filled": -7.72, "lowest_empty": -0.99}}, "dipole_e_Å": 0.05}, "the free molecule": {"bonded_neighbours_Å": {"H122": "H123 0.74", "H123": "H122 0.74"}, "bader_charges_e": {"H122": 0.0, "H123": 0.0}, "homo_lumo_gap_eV": {"r²SCAN+rVV10": 10.91, "HSE06-D3(BJ)": 11.49}}, "the bound molecule": {"bonded_neighbours_Å": {"O106": "Si71 1.60, Si109 1.66", "Si109": "O106 1.66, C118 1.86, C110 1.86, C114 1.86", "H122": "H123 0.74", "H123": "H122 0.74"}, "bader_charges_e": {"O106": -1.69, "Si109": 3.06, "H122": -0.01, "H123": 0.01, "sum over the atoms from the gas": 0.0}, "gap_eV": {"r²SCAN+rVV10": 5.89, "HSE06-D3(BJ)": 6.77}, "dipole_e_Å": 0.05}}, "vibrations": {"method": "r²SCAN+rVV10, harmonic, with imaginary wavenumbers written as negative", "moving_atoms": "H2", "zero_point_energy_less_the_reactants_eV": 0.05, "wavenumbers_per_cm": [4389, 254, 220, 179, 127, 95]}, "positions_Å": "Si71 10.34 0.70 14.49; O106 11.27 0.87 15.78; Si109 11.46 0.35 17.34; C110 11.20 1.82 18.44; C114 10.18 -0.97 17.67; C118 13.18 -0.33 17.51; H122 14.24 2.46 15.20; H123 13.53 2.26 15.27"}, "reactions": [{"sort": "the group's removal with the co-reactant", "equation": "C₃H₉Si* + H₂ → C₃H₁₀Si + H*", "reacting_bonds": {"where_the_path's_search_began": "with its hydrogen going to an O atom bonded to two Si, for the first molecule that was tried", "bonds_to_form": ["Si109–H122", "H123–O106"], "bonds_to_break": ["H122–H123", "Si109–O106"]}, "outcome": "One saddle was found on the path.", "values": [{"quantity": "barrier, from the bound molecule to the highest saddle", "eV": {"r²SCAN+rVV10": 2.62, "HSE06-D3(BJ)": 2.64, "optB88-vdW": 2.64, "rev-vdW-DF2": 2.57, "ωB97M-V": 2.76, "r²SCAN+rVV10 in VASP": 2.62}, "agreement": "The slab's 5 methods with dispersion span 0.19 eV, or 7% of r²SCAN+rVV10's value."}, {"quantity": "energy of the highest saddle, from the reactants apart", "eV": {"r²SCAN+rVV10": 2.55, "HSE06-D3(BJ)": 2.55, "optB88-vdW": 2.52, "rev-vdW-DF2": 2.49, "ωB97M-V": 2.67, "r²SCAN+rVV10 in VASP": 2.55}, "agreement": "The slab's 5 methods with dispersion agree on the sign, and span 0.18 eV, or 7% of r²SCAN+rVV10's value."}, {"quantity": "reaction energy with all the products on the surface, from the reactants apart", "eV": {"r²SCAN+rVV10": 0.91, "HSE06-D3(BJ)": 0.8, "optB88-vdW": 0.87, "rev-vdW-DF2": 0.88, "ωB97M-V": 0.88, "r²SCAN+rVV10 in VASP": 0.9}, "agreement": "The slab's 5 methods with dispersion agree on the sign, and span 0.11 eV, or 12% of r²SCAN+rVV10's value."}, {"quantity": "reaction energy with the by-product in the gas, from the reactants apart", "eV": {"r²SCAN+rVV10": 1.37, "HSE06-D3(BJ)": 1.36, "optB88-vdW": 1.49, "rev-vdW-DF2": 1.32, "ωB97M-V": 1.37, "r²SCAN+rVV10 in VASP": 1.36}, "agreement": "The slab's 5 methods with dispersion agree on the sign, and span 0.17 eV, or 12% of r²SCAN+rVV10's value."}, {"quantity": "desorption energy of the by-product, which includes the surface's relaxation afterwards, with no barrier searched for", "eV": {"r²SCAN+rVV10": 0.45, "HSE06-D3(BJ)": 0.56, "optB88-vdW": 0.62, "rev-vdW-DF2": 0.44, "ωB97M-V": 0.5, "r²SCAN+rVV10 in VASP": 0.46}, "agreement": "The slab's 5 methods with dispersion agree on the sign, and span 0.18 eV, or 40% of r²SCAN+rVV10's value."}], "states": [{"state": "the path's start", "is": "a minimum", "energy_eV": -0.03, "lengths_Å": {"Si109–H122": 5.6, "H123–O106": 4.95, "H122–H123": 0.74, "Si109–O106": 1.65}}, {"state": "the saddle", "is": "a saddle", "energy_eV": 2.55, "lengths_Å": {"Si109–H122": 1.74, "H123–O106": 1.3, "H122–H123": 0.93, "Si109–O106": 2.08}, "angles_deg": {"H123–H122–Si109": 82, "O106–Si109–H122": 68, "H122–H123–O106": 149, "Si109–O106–H123": 62}, "imaginary_wavenumber_per_cm": 937, "bonded_neighbours_Å": {"O106": "Si71 1.59, Si109 2.08", "Si109": "H122 1.74, H123 1.86, C118 1.86, C114 1.86, C110 1.89, O106 2.08", "H122": "H123 0.93, Si109 1.74", "H123": "H122 0.93, Si109 1.86"}, "bader_charges_e": {"O106": -1.56, "Si109": 2.95, "H122": -0.47, "H123": 0.4}, "gap_eV": {"r²SCAN+rVV10": 5.58, "HSE06-D3(BJ)": 6.39}, "dipole_e_Å": 0.07}, {"state": "the path's end", "is": "a minimum", "energy_eV": 0.91, "lengths_Å": {"Si109–H122": 1.5, "H123–O106": 0.96, "H122–H123": 2.16, "Si109–O106": 3.47}, "bonded_neighbours_Å": {"O106": "H123 0.96, Si71 1.61", "Si109": "H122 1.50, C114 1.86, C118 1.87, C110 1.87", "H122": "Si109 1.50", "H123": "O106 0.96"}, "bader_charges_e": {"O106": -1.45, "Si109": 2.9, "H122": -0.72, "H123": 0.61}, "gap_eV": {"r²SCAN+rVV10": 5.97, "HSE06-D3(BJ)": 6.81}, "dipole_e_Å": -0.1}, {"state": "the surface after the step", "is": "a minimum", "lengths_Å": {"H123–O106": 0.96}, "bonded_neighbours_Å": {"O106": "H123 0.96, Si71 1.62", "H123": "O106 0.96"}, "bader_charges_e": {"O106": -1.43, "H123": 0.6}, "gap_eV": {"r²SCAN+rVV10": 6.37, "HSE06-D3(BJ)": 7.38}, "band_edges_from_the_vacuum_eV": {"r²SCAN+rVV10": {"highest_filled": -7.68, "lowest_empty": -1.32}, "HSE06-D3(BJ)": {"highest_filled": -8.51, "lowest_empty": -1.13}}, "dipole_e_Å": -0.05}, {"state": "the leaving gas", "is": "a molecule of SiC₃H₁₀", "lengths_Å": {"Si109–H122": 1.49}, "bonded_neighbours_Å": {"Si109": "H122 1.49, C110 1.87, C118 1.87, C114 1.87", "H122": "Si109 1.49"}, "bader_charges_e": {"Si109": 2.9, "H122": -0.72}, "homo_lumo_gap_eV": {"r²SCAN+rVV10": 7.37, "HSE06-D3(BJ)": 7.67}}], "vibrations_at_its_top": {"method": "r²SCAN+rVV10, harmonic, with imaginary wavenumbers written as negative", "moving_atoms": "C3H11OSi", "zero_point_energy_less_the_reactants_eV": 0.1, "wavenumbers_per_cm": [3151, 3139, 3099, 3095, 3092, 3082, 3023, 3022, 3003, 2261, 1666, 1462, 1454, 1443, 1441, 1437, 1431, 1276, 1270, 1261, 1110, 1002, 907, 873, 868, 810, 775, 747, 710, 664, 656, 618, 365, 341, 294, 275, 254, 219, 194, 173, 159, 139, 120, 87, 60, 38, 13, -928]}, "positions_Å": {"the saddle": "Si71 10.30 0.73 14.54; O106 11.11 0.91 15.90; Si109 12.77 0.67 17.13; C110 13.67 1.00 18.77; H111 13.09 0.66 19.63; H112 13.89 2.06 18.91; H113 14.61 0.45 18.77; C114 12.43 -1.16 17.17; H115 11.66 -1.37 17.92; H116 12.07 -1.54 16.22; H117 13.33 -1.71 17.47; C118 13.87 1.44 15.85; H119 13.54 1.22 14.83; H120 14.90 1.10 15.97; H121 13.86 2.52 15.96; H122 11.60 1.76 17.81; H123 11.15 1.57 17.02", "the surface after the step": "Si71 10.32 0.69 14.49; O106 11.26 0.75 15.80; H123 11.22 1.54 16.35"}}], "rates": {"about": "Rates are by transition-state theory, from each named method's energies on r²SCAN+rVV10's structures, with a value for each temperature. The spread is the range of the methods' logarithms. rev-vdW-DF2 and optB88-vdW are close kin, so their agreement shows little. Gases are ideal, with their translation, rigid rotation, symmetry number and spin. Calculated vibrations are r²SCAN+rVV10's harmonic ones, of the whole molecule and of the surface's light atoms that it engages. A small imaginary one counts as real, and any under 50 cm⁻¹ is raised to that. Every site is taken to cover 0.2 nm², to match the calculated one, to ignore its neighbours and to trap each molecule that strikes it while it's empty. Desorption follows from that by detailed balance. “At once” marks a constant over kT/h, about 10¹³ s⁻¹, where this theory fails and no spread is given. A reaction's rate is how fast an unreacted site is converted for good, if that were its only reaction. A layer's group that leaves as a molecule counts as lost only once it's in the gas. The rate includes the wait for a molecule, so it can't exceed the collisions, and methods that all reach that limit may still differ on the barrier. Tunnelling, other conformers and a weakly bound molecule's free gliding are left out, so the spread isn't the whole error. These are single steps on an ideal face, and not rates of growth.", "celsius": [150, 250, 350, 450], "gas_pressure_Pa": 10, "log10_collisions_with_a_site_per_second": [5.3, 5.2, 5.2, 5.1], "the_whole_molecule": {"vibrations": "calculated", "entropy_of_adsorption_J_per_mol_K_at_250_C_and_1_bar": -72, "desorption": {"log10_prefactor_per_second_at_250_C": 12.7, "arrhenius_activation_energy_eV_at_250_C": {"optB88-vdW": 0.02, "HSE06-D3(BJ)": 0.0}, "log10_rate_constant_per_second": {"r²SCAN+rVV10": ["at once", 13.0, 12.9, 12.9], "rev-vdW-DF2": [12.9, 12.9, 12.9, 12.8], "optB88-vdW": [12.5, 12.5, 12.6, 12.5], "HSE06-D3(BJ)": [12.7, 12.7, 12.7, 12.7], "ωB97M-V": [12.8, 12.8, 12.8, 12.7], "spread": [null, 0.5, 0.3, 0.4]}}, "log10_share_of_sites_taken_if_it_did_not_react": {"r²SCAN+rVV10": [-7.8, -7.8, -7.8, -7.7], "rev-vdW-DF2": [-7.6, -7.7, -7.7, -7.7], "optB88-vdW": [-7.2, -7.3, -7.4, -7.4], "HSE06-D3(BJ)": [-7.5, -7.5, -7.6, -7.6], "ωB97M-V": [-7.5, -7.6, -7.6, -7.6], "spread": [0.6, 0.5, 0.4, 0.3]}}, "reactions": [{"equation": "C₃H₉Si* + H₂ → C₃H₁₀Si + H*", "vibrations": "calculated", "over_its_transition_state_from_the_bound_molecule": {"log10_prefactor_per_second_at_250_C": 10.5, "arrhenius_activation_energy_eV_at_250_C": {"r²SCAN+rVV10": 2.59, "rev-vdW-DF2": 2.54, "optB88-vdW": 2.61, "HSE06-D3(BJ)": 2.62, "ωB97M-V": 2.73}, "log10_rate_constant_per_second": {"r²SCAN+rVV10": [-20.4, -14.5, -10.5, -7.6], "rev-vdW-DF2": [-19.8, -14.0, -10.1, -7.2], "optB88-vdW": [-20.6, -14.7, -10.6, -7.7], "HSE06-D3(BJ)": [-20.7, -14.7, -10.7, -7.8], "ωB97M-V": [-22.0, -15.8, -11.6, -8.5], "spread": [2.2, 1.8, 1.5, 1.3]}}, "log10_reverse_rate_constant_per_second": {"r²SCAN+rVV10": [-6.3, -2.9, -0.5, 1.2], "rev-vdW-DF2": [-6.0, -2.6, -0.3, 1.4], "optB88-vdW": [-6.6, -3.0, -0.6, 1.1], "HSE06-D3(BJ)": [-7.7, -3.9, -1.4, 0.4], "ωB97M-V": [-8.2, -4.3, -1.7, 0.2], "spread": [2.2, 1.7, 1.4, 1.2]}, "desorption_of_its_by_product": {"log10_prefactor_per_second_at_250_C": 15.7, "arrhenius_activation_energy_eV_at_250_C": {"r²SCAN+rVV10": 0.35, "rev-vdW-DF2": 0.34, "optB88-vdW": 0.52, "HSE06-D3(BJ)": 0.45, "ωB97M-V": 0.39}, "log10_rate_constant_per_second": {"r²SCAN+rVV10": [11.6, 12.4, 12.9, "at once"], "rev-vdW-DF2": [11.7, 12.5, 13.0, "at once"], "optB88-vdW": [9.5, 10.7, 11.5, 12.1], "HSE06-D3(BJ)": [10.3, 11.3, 12.0, 12.5], "ωB97M-V": [11.0, 12.0, 12.5, 12.9], "spread": [2.2, 1.8, 1.5, null]}}, "log10_chance_that_a_colliding_molecule_reacts_before_it_leaves": {"r²SCAN+rVV10": [-33.4, -27.4, -23.4, -20.5], "rev-vdW-DF2": [-32.7, -26.9, -22.9, -20.0], "optB88-vdW": [-33.1, -27.2, -23.2, -20.3], "HSE06-D3(BJ)": [-33.4, -27.4, -23.4, -20.5], "ωB97M-V": [-34.8, -28.6, -24.3, -21.3], "spread": [2.1, 1.7, 1.4, 1.3]}, "log10_rate_per_site_per_second": {"r²SCAN+rVV10": [-28.1, -22.2, -18.2, -15.3], "rev-vdW-DF2": [-27.4, -21.7, -17.7, -14.9], "optB88-vdW": [-27.8, -22.0, -18.0, -15.1], "HSE06-D3(BJ)": [-28.1, -22.2, -18.2, -15.3], "ωB97M-V": [-29.5, -23.4, -19.2, -16.1], "spread": [2.1, 1.7, 1.5, 1.2]}}]}, "run_times": ["r²SCAN+rVV10 relaxation in our DFT code, with the learned potential PET-MAD choosing the steps, 5 runs (109 to 123 atoms): 43 to 101 s each on 16 vCPUs (AMD EPYC, Intel Xeon).", "r²SCAN+rVV10 single point in our DFT code, with a search for lower electronic states, 8 runs (109 to 123 atoms): 48 to 133 s each on 16 vCPUs (AMD EPYC, Intel Xeon).", "r²SCAN+rVV10 relaxation of a molecule in our DFT code, with the learned potential PET-MAD choosing the steps, 2 runs (2 to 14 atoms): 13 to 136 s each on 8 vCPUs (AMD EPYC, Intel Xeon).", "r²SCAN+rVV10 single point of a molecule in our DFT code, with a search for lower electronic states, 2 runs (2 to 14 atoms): 18 to 38 s each on 8 vCPUs (AMD EPYC).", "search for the step's paths with the learned potential PET-MAD and D3(BJ) (123 atoms): 1,197 s on 32 vCPUs (AMD EPYC).", "r²SCAN+rVV10 search for saddles and their ends in our DFT code, with the learned potential PET-MAD choosing the steps (123 atoms): 695 s on 16 vCPUs (AMD EPYC).", "anneals by molecular dynamics, and relaxations with a learned potential, and not DFT (109 atoms): 29 s on one shared H100.", "rev-vdW-DF2 single point of a molecule in our DFT code, with a search for lower electronic states, 2 runs (2 to 14 atoms): 10 to 29 s each on 8 vCPUs (AMD EPYC).", "optB88-vdW single point of a molecule in our DFT code, with a search for lower electronic states, 2 runs (2 to 14 atoms): 10 to 29 s each on 8 vCPUs (AMD EPYC).", "HSE06-D3(BJ) single point of a molecule in our DFT code, with a search for lower electronic states, 2 runs (2 to 14 atoms): 9 to 37 s each on 8 vCPUs (AMD EPYC).", "ωB97M-V single point of a molecule in our DFT code, with a search for lower electronic states, 2 runs (2 to 14 atoms): 25 to 81 s each on 8 vCPUs (AMD EPYC).", "rev-vdW-DF2 single point in our DFT code, with a search for lower electronic states (121 atoms): 64 s on 16 vCPUs (Intel Xeon).", "optB88-vdW single point in our DFT code, with a search for lower electronic states (121 atoms): 40 s on 16 vCPUs (AMD EPYC).", "HSE06-D3(BJ) single point in our DFT code, with a search for lower electronic states (121 atoms): 18 s on one H100.", "ωB97M-V single point in our DFT code, with a search for lower electronic states (121 atoms): 27 s on one H100.", "rev-vdW-DF2 single points on 4 structures in our DFT code, with a search for lower electronic states (123 atoms): 139 s on 16 vCPUs (AMD EPYC).", "optB88-vdW single points on 4 structures in our DFT code, with a search for lower electronic states (123 atoms): 425 s on 16 vCPUs (Intel Xeon).", "HSE06-D3(BJ) single points on 4 structures in our DFT code, with a search for lower electronic states (123 atoms): 56 s on one H100.", "ωB97M-V single points on 4 structures in our DFT code, with a search for lower electronic states (123 atoms): 107 s on one H100.", "r²SCAN+rVV10 force constants by finite differences in our DFT code, 7 runs (109 to 123 atoms): 138 to 1,449 s each on 16 vCPUs (AMD EPYC, Intel Xeon).", "r²SCAN+rVV10 force constants by finite differences in our DFT code, 2 runs (2 to 14 atoms): 25 to 844 s each on 8 vCPUs (AMD EPYC, Intel Xeon)."]}